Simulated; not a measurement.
{"formula": "CeNiSn", "space_group": "Pnma", "property": "magnetic moments under pressure", "method": {"name": "r²SCAN, from cells of slightly less and more volume with the shape and atoms relaxed, at 0 K", "program": "dft", "known_error": "In our tests of r²SCAN on three strongly magnetic metals, the net moment's fall with pressure was within 12% of the measured one in two of them, but three times too small in YFe₂, and in 29 crystals whose d ln m/d ln V was 1 or more, another meta-GGA found no magnetic order in half, and typically differed by a factor of two in the rest."}, "notes": ["The values leave out spin–orbit coupling.", "The remaining notes are on the crystal's structure and ground state.", "A real form can lie above another if it is made at high pressure or temperature. DFT can also misrank two forms, as r²SCAN puts rutile above anatase, and hcp Co above bcc.", "r²SCAN leaves the 4f electron of trivalent Ce at the Fermi level, which can make an insulator a metal. A partly filled 4f shell has several states in r²SCAN, and a calculation can end in one that is up to 0.1 eV per atom above the lowest.", "r²SCAN can give a metal moments that are too large, or that the real one lacks, and can choose the wrong order."], "caution": "The crystal's structure or ground state is in some doubt; see the notes after the results.", "values": {"log_moment_slope_with_log_volume": 1.12, "hydrostatic_bulk_modulus_GPa": 72.2}, "structure": {"cell": {"a": 7.575, "b": 4.642, "c": 7.377}, "sites": [["Ce", "4c", 0.0264, 0.25, 0.1935], ["Ni", "4c", 0.312, 0.25, 0.9258], ["Sn", "4c", 0.1809, 0.25, 0.5973]], "relaxed_in": "r²SCAN", "starting_structure": "a measured one from the Crystallography Open Database"}, "ground_state": {"method": "r²SCAN", "program": "dft", "energy_above_hull_meV_per_atom": 27, "magnetic_order": "antiferromagnetic", "kind_of_order_is_decided_in_this_method": false}, "notes_on_the_results": {"notes": ["With 2% less and more volume (steps of 0.02 in ln V), and the shape and atoms relaxed, in the same magnetic order, the pressure changes by +1.50 and −1.39 GPa, which is a bulk modulus of 72.2 GPa. Each 1% of volume changes a by 0.25%, b by 0.21% and c by 0.54%.", "The integral of the spin density's size, which is 0.37 μB per atom, changes by −2.24% when squeezed and by +2.23% when stretched, so d ln m/d ln V is 1.12.", "The remaining notes are on the crystal's structure and ground state.", "The crystal lies 27 meV per atom above another structure of this formula, one built by analogy with a form of ThNiSn, in space group F-43m.", "The magnetic order is undecided, since the lowest states are too close to rank with confidence."]}, "run_times": {"this_property": ["r²SCAN relaxation in a fixed cell, 9 runs (24 atoms, 192 k-points, spin-polarised): from 6.5 min (3 steps) to 20 min (5 steps) on 16 vCPUs, summing to 1.8 h."]}}